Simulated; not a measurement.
{"formula": "HgPbP14", "space_group": "Pnma", "property": "point defect", "of": {"defect": "P vacancy", "site": ["P", "8d", 0.1788, 0.0771, 0.326]}, "method": {"name": "r²SCAN supercell at one k-point, searched from several starting structures in PBEsol, corrected for its size, and set against HSE06's band edges", "program": "VASP 6.6.1, with our DFT code for the band edges and the permittivity, and pydefect 0.10.1 for the correction"}, "notes": ["The band edges are HSE06's, by our DFT code, 2.0 eV apart. Aligned by the mean electrostatic potential, HSE06's valence-band top lies 0.27 eV below r²SCAN's, and its conduction-band bottom 0.19 eV above r²SCAN's, whose gap is 1.59 eV with the supercell's settings. These values leave out spin–orbit coupling, which narrows the ground state's gap by 0.03 eV. Unless it is said below, a deep level stays put while those edges move, so its depth changes by that edge's shift."], "caution": "Some of these results are doubtful; see the notes after them.", "structure": {"cell": {"a": 13.229, "b": 9.874, "c": 11.041}, "sites": [["Hg", "4c", 0.1851, 0.25, -0.0004], ["Pb", "4c", 0.3256, 0.25, 0.5917], ["P", "4c", 0.0279, 0.25, 0.8395], ["P", "4c", 0.0887, 0.25, 0.3936], ["P", "4c", 0.3276, 0.25, 0.8464], ["P", "4c", 0.4502, 0.25, 0.2233], ["P", "8d", 0.0249, 0.5766, 0.8472], ["P", "8d", 0.0799, 0.5784, 0.4107], ["P", "8d", 0.0598, 0.0831, 0.7128], ["P", "8d", 0.1387, 0.0484, 0.1357], ["P", "8d", 0.1788, 0.0771, 0.326]], "relaxed_in": "r²SCAN", "starting_structure": "a measured one from the Crystallography Open Database"}, "values": {"stable_charges": null, "transition_levels": null, "formation_energy_with_fermi_level_at_valence_band_top_eV": null, "formation_energy_with_fermi_level_in_mid_gap_eV": null}, "ground_state": {"method": "r²SCAN", "program": "our DFT code", "energy_above_hull_meV_per_atom": 0, "magnetic_order": "none"}, "notes_on_the_results": {"notes": ["Charges from +3 to −1 were calculated, in a supercell of 64 atoms whose images lie 9.9 Å apart. There, at one mean-value k-point, away from Γ, VASP relaxed 17 defect structures with PBEsol, and then, with r²SCAN, the best at each charge that the defect held. A relaxation stops, often at its first step in the second functional, once it is predicted to gain under 4 meV more in the first or 8 meV in the second, and that gain is counted. One that runs out of steps may have up to 50 meV left. The size correction (after Kumagai and Oba) uses a static permittivity of 11.0 to 18.9 by axis. Of three sites it is on the one that is lowest at a charge of +1, by 0.01 and 2.19 eV in PBEsol. Its other charges were started only there, and on another site its levels may differ. Of the nine sites that P has, only three were calculated.", "The defect's levels aren't settled, since at a charge of +3 the whole cell rearranged. Started from the same rearrangement, the perfect supercell gains nothing that matters in PBEsol, so the rearrangement is the defect's own, and reaches too far for this cell.", "The study goes on without counting those runs of the defect, so none of the numbers below is settled. That leaves no calculated state at a charge of +3, though one there may be stable. It may lie far lower, so any formation energy below may be far too high, and any charge beyond those that were calculated is a guess. As the Fermi level rises through the gap, the defect's charge goes from +1 to −1. (+1/−1) lies 1.12 eV above the valence-band top and 0.92 eV below the conduction-band bottom. It takes more than one electron at once (negative U), and there the charge 0 lies 0.27 eV higher.", "At a charge of +1, one P atom nearby moves 1.9 Å, into the empty site (so that the vacancy is then on that atom's site), and then has 3 P at 2.25 Å. At a charge of −1, one Hg atom nearby moves 2.4 Å, and then has 7 P at 3.08 to 3.61 Å and 1 Pb at 3.33 Å, and 3 atoms have between them formed 2 P–P bonds of 2.24 to 2.27 Å.", "Formation energy, not settled: 1.47 eV with the Fermi level in mid-gap (0.45 eV at the valence-band top and 0.64 eV at the conduction-band bottom), under the conditions of growth that favour the defect most, with a chemical potential, counted from the element at 0 K, of −0.07 eV for P, in equilibrium with elemental Hg and elemental Pb. Under the conditions that favour it least, it costs 0.07 eV more.", "At a charge of 0 the defect can capture an electron from the conduction-band bottom, which frees 1.20 eV. Its luminescence isn't settled, since its levels aren't, so these numbers are only for information. The atoms then rearrange, by 28.9 amu^½ Å in mass-weighted distance, and give 0.63 eV to phonons, so the emission peaks at 0.57 eV. Of that relaxation, 0.06 eV is the correction for the cell's size, mostly for the ions' polarisation beyond it. The motion and its forces are only those within the cell. An atom moves by 1.5 Å or more, so that distance is too long if a like site lies nearer. By the forces that set off that motion, the phonons' mean energy is 13 meV, and so the Huang–Rhys factor is 49. That makes the band 0.21 eV wide at half its height in the cold, and 0.43 eV at 300 K. The two states' parabolas cross 0.13 eV up, which is the classical barrier to capture without light. Any error in HSE06's gap passes into these energies. This capture is at the level (0/−1), 0.84 eV above the valence-band top and 1.20 eV below the conduction-band bottom. That isn't among the levels above, since the state at a charge of 0 misses being stable by 0.27 eV where it comes nearest. In that state, with one unpaired electron and 37% of the atoms' spin on one Hg, one P atom nearby moves 1.9 Å, into the empty site (so that the vacancy is then on that atom's site), and then has 3 P at 2.26 Å.", "At a charge of +3 at least one starting structure didn't settle, or rearranged the whole cell, and is left out.", "These further numbers aren't settled. A state at a charge of +3 isn't counted, since the whole cell rearranged. If it is counted, then by r²SCAN's own states, at +3, +1, 0 and −1, the uncounted state at a charge of +3 misses being stable by 0.29 eV. A carrier in a wide orbital is counted from its band edge there, and moves with it from r²SCAN to HSE06. The energy of so spread a hole depends on the cell. At its one k-point, the perfect crystal's highest filled level lies 0.13 eV below the valence-band top.", "At a charge of +1 the vacancy has moved from the site that is named to a neighbouring one, which may be of another kind. Only the nearest neighbours are listed, so longer bonds may be left out.", "The remaining notes are on the crystal's structure and ground state.", "The crystal's relaxation moved far from the starting structure.", "Its volume ends 6% larger than in the measured structure from which it began, which is beyond the usual error.", "Spin–orbit coupling narrows the gap in r²SCAN little, if at all. In our tests on such compounds of Pb, Bi or Po, that gap was typically 20 to 30% narrower than HSE06's, which may itself be too wide."], "on_the_method": {"known_error": "This sort of defect wasn't checked systematically, but donors' levels deeper than 0.1 eV were 0.4 eV from measured ones on average, and anion vacancies' 0.6 eV; formation energies were 0.5 eV off for Schottky and Frenkel pairs, nearly all in halides, and a like calculation of neutral oxygen vacancies was 0.8 eV off."}}, "run_times": {"this_property": ["Our DFT code, r²SCAN single point (64 atoms, 8 k-points): 16 s on 16 vCPUs (AMD EPYC).", "Our DFT code, HSE06 single point with band energies (64 atoms, 4 k-points, bands at 2 k-points): 8.0 min on 32 vCPUs (AMD EPYC).", "Our DFT code, r²SCAN single point with band energies (64 atoms, 3×3×3 k-mesh, bands at 4 k-points): 22 s on 16 vCPUs (AMD EPYC).", "Our DFT code, r²SCAN DFPT Γ-point phonons, permittivity and Born charges with their ground state (64 atoms, 18 k-points, further k-points of its own for the field's response): 14 min on 16 vCPUs (AMD EPYC).", "pydefect, finite-size charge corrections, 19 runs: 2 to 3 s each on 4 vCPUs, summing to 46 s.", "Its runs, timed or not, include those on the perfect crystal, and any on an element, but not those behind its hull of competing phases."]}}